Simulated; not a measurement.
{"subject": "CdTe with I on 3.12% of the Te sites (4.5×10²⁰ cm⁻³)", "series": ["Dopants on 3.12% of the Te sites of CdTe (4.5×10²⁰ cm⁻³)", "I on Te in CdTe"], "host": {"name": "CdTe", "space_group": "F-43m", "conventional_vectors_ang": {"a": [6.517, 0.0, 0.0], "b": [0.0, 6.517, 0.0], "c": [0.0, 0.0, 6.517]}, "about": "Its lattice was relaxed beforehand in our DFT code, with r²SCAN+rVV10.", "conduction_edge_at": "Γ", "valence_edge_at": "Γ"}, "cell": {"about": "One neutral dopant in a periodic cell with the undoped lattice, so the dopants form an ordered array, all of them substitutional, with no pairs, clusters or compensating defects. It doesn't show whether so much can be dissolved, or how much of it would be active in a real sample. In particular, one neutral dopant can't form a negative DX centre by taking another's electron.", "formula": "Cd32Te31I", "nearest_dopants_apart_ang": 13.0, "vectors_ang": [[13.034, 0.0, 0.0], [0.0, 13.034, 0.0], [0.0, 0.0, 13.034]]}, "structure": {"method": "r²SCAN in VASP 6.6.1 (our patched build), on a k-mesh of 3×3×3, through Γ, with our own optimiser. PBEsol first relaxed 6 starts with no symmetry in a cell of 64 atoms: the dopant on its site, with its neighbours moved out or in, with a bond broken in either of two ways, and shaken. r²SCAN then relaxed the lowest few there, each with the symmetry that it nearly had, and the best once more with no symmetry and a bond stretched. A form with less symmetry is taken only if it's lower by about 0.03 eV. In r²SCAN, a dopant whose valence differs from the replaced atom's began with a moment, and unless one is given lost it, or was lower without it. A hybrid's own relaxation, which wasn't run, might trap a carrier that this leaves free.", "site": "Te site, beside 4 Cd", "point_group": "-43m", "keeps_the_site's_symmetry": true, "dopant's_move_ang": 0.0, "bonds_ang": ["Cd 3.053", "Cd 3.053", "Cd 3.053", "Cd 3.053"], "the_replaced_atom's_bonds_ang": ["Cd 2.822", "Cd 2.822", "Cd 2.822", "Cd 2.822"], "atoms_near_the_dopant_ang": ["I 0.000 0.000 0.000", "Cd -1.763 -1.763 -1.763", "Cd -1.763 1.763 1.763", "Cd 1.763 -1.763 1.763", "Cd 1.763 1.763 -1.763"]}, "lattice_strain": {"method": "r²SCAN in VASP 6.6.1 (our patched build): the doped cell's stress, less the undoped cell's and corrected for the plane waves' cutoff and the forces left on its atoms, over the host's stiffness. This is the strain that would free the cell, to first order, averaged over the dopant's orientations. It includes the free carriers' own effect. The bands below are at the undoped lattice, and the gap's further change is the undoped host's under this strain, in r²SCAN.", "known_error": "Against measured lattices, for 17 dopants in Si, Ge, diamond, GaAs, GaSb and two oxides, the median error in the strain over the dopants' density was 0.25 Å³, or 9%, with every sign right, which passed our check. In those oxides, Nb's in SrTiO₃ was 1% too large, and Sn's in In₂O₃ 37% too small. It has no layered host. ", "mean_linear_strain_percent": 0.351, "linear_strain_over_the_dopants'_density_ang3": 7.77, "gap's_further_change_eV": -0.034}, "bands": {"method": "Each method is a self-consistent run in VASP 6.6.1 (our patched build) on the structure above, with a Gaussian smearing of 0.08 eV and no spin–orbit coupling. Our own script unfolds its orbitals by projecting them on the host's Bloch states. A doped cell's band edge is where most of the weight of the host's edge state has gone, so the dopant's own states may lie in the gap beyond it. Where the dopant splits degenerate states, an edge or valley is the mean of those that fold onto one k-point of the cell. Changes are from the same cell with no dopant, and an edge's own shift is against the mean potential at the cores of the host's atoms beyond the dopant's neighbours. A share on an atom is that of the weight within all the atoms' spheres. Carriers count as free where over half of their orbital (or 35%, if that gives a whole number of them) lies on the host's few states nearest the edge, or nearly all on its nearest dozen, and the edge itself holds some. Two filled orbitals that share one such state evenly count as one. The plane waves reach 330 eV, with the PAW files Cd_GW, I_GW and Te_GW. The undoped host's Fermi surface for that many carriers comes from fine k-meshes of its primitive cell, in the same method, at 0 K, and gives the rigid bands' values. The unfolded band's shift and slope at 4 pairs of k-points then give the values with the dopant, and those with the same carriers in a uniform background in its place. Those points lie away from the array's Bragg planes, on HSE06's surface for the nearest of 0.5, 1, 2 or 3 carriers in the cell. An ordered array also slows an orbital just by mixing in the host's states that it folds nearby, as a random alloy wouldn't. So the slope is divided by that which the same mixture of up to 14 of the nearest would have in the rigid bands. The Fermi level and the edges keep the array's repulsion between those states, except among nearly level ones, whose mean is taken. The optical mass is ne²/ε₀ωp², with ωp unscreened, so a measured plasma edge lies lower by about √ε∞. It has no enhancement by phonons. None of these functionals has the carriers' dynamical screening, which narrows a real doped crystal's gap, and only the hybrid has part of their exchange. The absorption edge is the lowest vertical transition that the carriers don't block, whether or not it's allowed, with no excitons or band tails. The band that holds no carriers is taken to shift as its edge does. The array folds host states near the conduction edge onto each other, and the dopant's self-consistent potential mixes them. The scattering potential is the root-mean-square matrix element between those that first become nearly level, about 1.21 eV from the edge and 0.48 Å⁻¹ apart, times the cell's volume. Where a second band is nearly level at the same wavevector, the mean includes the element with it too, which may be zero by symmetry. In the Born approximation the rate of scattering between them goes as its square. It isn't a mobility, and says nothing of scattering between other states. It's left out where the dopant mixes them strongly with further levels.", "known_error": "The masses missed our check against measured plasma energies: for 10 pairs of host and dopant, HSE06's median error was 32%, and the meta-GGAs' 19 to 34%. In HSE06, Mo in In₂O₃ got no mass, and counts as a miss. P in Ge was within 1%, Sn in In₂O₃ about 10% too light, C in GaAs 45% too heavy, and Nb in SrTiO₃ 65% too light. Two labs' masses for Al in ZnO themselves differ by a factor of 1.8. The rise of the absorption edge, or of the Fermi level over the valence edge, missed our check: for 10 donors in oxides and GaN, HSE06's was always above the measured one, by a median of 0.24 eV, or 82%, and the meta-GGAs' by 0.23 to 0.29 eV. It had the right order in 39 of the 41 pairs of one lab's samples that differ by over 0.05 eV. The gap's narrowing by carriers missed our check: for Si in β-Ga₂O₃ and Zn in GaAs, HSE06 gave only about 12% of that inferred from measurements, and the meta-GGAs about 5%. In our tests on F in ZnO and Al in Si, a cutoff of 620 eV with finer grids moved the meta-GGAs' change of gap, Fermi level and mass by at most 1%. For Al in 54 atoms of Si, a finer k-mesh moved HSE06's by 3%, 1% and under 1%. The array's shape matters. For 147 dopants in two shapes of cell, scaled to one concentration, r²SCAN's change of gap differed by a median of 0.012 eV (28% of it), and for one in ten by over 0.04 eV, or more than its own size. Between two shapes of cell, for 120 donors and acceptors in r²SCAN, the dopant's effect on the Fermi level differed by a median of 0.006 eV (2% of its depth), and for one in ten by over 0.04 eV (9%). Its effect on the mass differed by under 4% of the mass for nine in ten. ", "HSE06, a screened hybrid": {"k_mesh": "2×2×2, shifted off Γ", "spin": "It was run without spin.", "outcome": "Each dopant gives 1 free electron to the host's conduction band, or 4.5×10²⁰ cm⁻³.", "undoped_gap_eV": 1.543, "gap_change_eV": -0.031, "conduction_edge": {"shift_eV": -0.09, "weight_kept_percent": 100, "on_the_dopant_percent": 1.0}, "valence_edge": {"shift_eV": -0.06, "weight_kept_percent": 98, "on_the_dopant_percent": 0.8}, "free_electrons": {"with_the_dopant": {"fermi_level_above_the_conduction_edge_eV": 1.035, "fermi_level_above_the_valence_edge_eV": 2.548, "absorption_edge's_rise_eV": 1.095, "optical_mass_in_electron_masses": 0.34, "unscreened_plasma_energy_eV": 1.35}, "undoped_in_a_uniform_background": {"gap_change_eV": -0.048, "fermi_level_above_the_conduction_edge_eV": 1.051, "absorption_edge's_rise_eV": 1.094, "optical_mass_in_electron_masses": 0.337, "unscreened_plasma_energy_eV": 1.36}, "undoped_with_rigid_bands": {"fermi_level_above_the_conduction_edge_eV": 1.035, "absorption_edge's_rise_eV": 1.126, "optical_mass_in_electron_masses": 0.341, "unscreened_plasma_energy_eV": 1.35}}, "band_at_the_fermi_surface": {"slope_over_the_undoped_band's": 1.0, "at_each_pair_of_k_points": [1.01, 1.0, 1.0, 1.0], "with_only_the_seven_nearest_put_down_to_the_array": 1.0, "with_the_array's_own_slowing": 1.0, "weight_kept_percent": 98, "on_the_dopant_percent": 1.7, "mostly_in_its_shell": "s", "on_the_replaced_atom_when_undoped_percent": 1.7}, "scattering_potential_for_electrons_eV_ang3": 4.0}, "r²SCAN, a meta-GGA": {"k_mesh": "6×6×6, shifted off Γ", "spin": "It was run without spin.", "outcome": "Each dopant gives 1 free electron to the host's conduction band, or 4.5×10²⁰ cm⁻³.", "undoped_gap_eV": 1.208, "gap_change_eV": 0.003, "conduction_edge": {"shift_eV": -0.051, "weight_kept_percent": 100, "on_the_dopant_percent": 0.9}, "valence_edge": {"shift_eV": -0.055, "weight_kept_percent": 98, "on_the_dopant_percent": 0.8}, "free_electrons": {"with_the_dopant": {"fermi_level_above_the_conduction_edge_eV": 0.991, "fermi_level_above_the_valence_edge_eV": 2.202, "absorption_edge's_rise_eV": 1.079, "optical_mass_in_electron_masses": 0.362, "unscreened_plasma_energy_eV": 1.31}, "undoped_in_a_uniform_background": {"gap_change_eV": -0.011, "fermi_level_above_the_conduction_edge_eV": 1.006, "absorption_edge's_rise_eV": 1.08, "optical_mass_in_electron_masses": 0.359, "unscreened_plasma_energy_eV": 1.32}, "undoped_with_rigid_bands": {"fermi_level_above_the_conduction_edge_eV": 1.003, "absorption_edge's_rise_eV": 1.088, "optical_mass_in_electron_masses": 0.359, "unscreened_plasma_energy_eV": 1.32, "states_at_the_fermi_level_per_eV_cm3": 1.9e+21}, "rigid_bands'_change_with_spin_orbit_coupling": {"fermi_level's_depth_eV": 0.006, "optical_mass_percent": 0}}, "band_at_the_fermi_surface": {"slope_over_the_undoped_band's": 0.99, "at_each_pair_of_k_points": [0.99, 0.99, 0.99, 0.99], "with_only_the_seven_nearest_put_down_to_the_array": 0.99, "with_the_array's_own_slowing": 0.98, "weight_kept_percent": 98, "on_the_dopant_percent": 1.6, "mostly_in_its_shell": "s", "on_the_replaced_atom_when_undoped_percent": 1.7}, "scattering_potential_for_electrons_eV_ang3": 9.0}, "TASK, a meta-GGA made for band gaps": {"k_mesh": "6×6×6, shifted off Γ", "spin": "It was run without spin.", "outcome": "Each dopant gives 1 free electron to the host's conduction band, or 4.5×10²⁰ cm⁻³.", "undoped_gap_eV": 1.981, "gap_change_eV": -0.01, "conduction_edge": {"shift_eV": -0.065, "weight_kept_percent": 100, "on_the_dopant_percent": 0.8}, "valence_edge": {"shift_eV": -0.055, "weight_kept_percent": 97, "on_the_dopant_percent": 0.7}, "free_electrons": {"with_the_dopant": {"fermi_level_above_the_conduction_edge_eV": 0.872, "fermi_level_above_the_valence_edge_eV": 2.844, "absorption_edge's_rise_eV": 0.952, "optical_mass_in_electron_masses": 0.397, "unscreened_plasma_energy_eV": 1.25}, "undoped_in_a_uniform_background": {"gap_change_eV": -0.032, "fermi_level_above_the_conduction_edge_eV": 0.888, "absorption_edge's_rise_eV": 0.947, "optical_mass_in_electron_masses": 0.392, "unscreened_plasma_energy_eV": 1.26}, "undoped_with_rigid_bands": {"fermi_level_above_the_conduction_edge_eV": 0.881, "absorption_edge's_rise_eV": 0.97, "optical_mass_in_electron_masses": 0.395, "unscreened_plasma_energy_eV": 1.26}}, "band_at_the_fermi_surface": {"slope_over_the_undoped_band's": 0.99, "at_each_pair_of_k_points": [1.0, 0.99, 0.99, 0.99], "with_only_the_seven_nearest_put_down_to_the_array": 0.99, "with_the_array's_own_slowing": 0.99, "weight_kept_percent": 98, "on_the_dopant_percent": 1.3, "mostly_in_its_shell": "s", "on_the_replaced_atom_when_undoped_percent": 1.5}, "scattering_potential_for_electrons_eV_ang3": 3.0}, "LAK, a meta-GGA made for gaps and bonding": {"k_mesh": "6×6×6, shifted off Γ", "spin": "It was run without spin.", "outcome": "Each dopant gives 1 free electron to the host's conduction band, or 4.5×10²⁰ cm⁻³.", "undoped_gap_eV": 1.41, "gap_change_eV": 0.002, "conduction_edge": {"shift_eV": -0.051, "weight_kept_percent": 100, "on_the_dopant_percent": 1.0}, "valence_edge": {"shift_eV": -0.053, "weight_kept_percent": 98, "on_the_dopant_percent": 0.7}, "free_electrons": {"with_the_dopant": {"fermi_level_above_the_conduction_edge_eV": 0.953, "fermi_level_above_the_valence_edge_eV": 2.365, "absorption_edge's_rise_eV": 1.039, "optical_mass_in_electron_masses": 0.359, "unscreened_plasma_energy_eV": 1.32}, "undoped_in_a_uniform_background": {"gap_change_eV": -0.004, "fermi_level_above_the_conduction_edge_eV": 0.967, "absorption_edge's_rise_eV": 1.048, "optical_mass_in_electron_masses": 0.355, "unscreened_plasma_energy_eV": 1.32}, "undoped_with_rigid_bands": {"fermi_level_above_the_conduction_edge_eV": 0.967, "absorption_edge's_rise_eV": 1.051, "optical_mass_in_electron_masses": 0.355, "unscreened_plasma_energy_eV": 1.33}}, "band_at_the_fermi_surface": {"slope_over_the_undoped_band's": 0.99, "at_each_pair_of_k_points": [0.99, 0.99, 0.99, 0.99], "with_only_the_seven_nearest_put_down_to_the_array": 0.98, "with_the_array's_own_slowing": 0.98, "weight_kept_percent": 98, "on_the_dopant_percent": 1.7, "mostly_in_its_shell": "s", "on_the_replaced_atom_when_undoped_percent": 1.7}}}, "run_times": ["PBEsol relaxation of a doped cell in VASP, 6 runs (64 atoms): 595 to 1,040 s each on 8 vCPUs (Intel Xeon).", "r²SCAN relaxation of a doped cell in VASP, 2 runs (64 atoms): 637 to 2,613 s each on 32 vCPUs (Intel Xeon).", "r²SCAN bands of the doped cell in VASP (64 atoms): 978 s on 32 vCPUs (Intel Xeon).", "r²SCAN stress of the doped cell in VASP (64 atoms): 901 s on 32 vCPUs (Intel Xeon).", "r²SCAN stress of the undoped cell in VASP (64 atoms): 1,179 s on 32 vCPUs (AMD EPYC).", "r²SCAN bands of the undoped cell in VASP (64 atoms): 1,039 s on 32 vCPUs (AMD EPYC).", "r²SCAN bands of the undoped cell with carriers in a uniform background in VASP (64 atoms): 624 s on 32 vCPUs (AMD EPYC).", "TASK bands of the doped cell in VASP (64 atoms): 1,513 s on 32 vCPUs (Intel Xeon).", "TASK bands of the undoped cell in VASP (64 atoms): 885 s on 32 vCPUs (AMD EPYC).", "TASK bands of the undoped cell with carriers in a uniform background in VASP (64 atoms): 668 s on 32 vCPUs (AMD EPYC).", "LAK bands of the doped cell in VASP (64 atoms): 1,271 s on 32 vCPUs (Intel Xeon).", "LAK bands of the undoped cell in VASP (64 atoms): 1,099 s on 32 vCPUs (Intel Xeon).", "LAK bands of the undoped cell with carriers in a uniform background in VASP (64 atoms): 639 s on 32 vCPUs (AMD EPYC).", "HSE06 bands of the doped cell in VASP (64 atoms): 11,524 s on 32 vCPUs (AMD EPYC).", "HSE06 bands of the undoped cell in VASP (64 atoms): 8,037 s on 32 vCPUs (AMD EPYC).", "HSE06 bands of the undoped cell with carriers in a uniform background in VASP (64 atoms): 6,717 s on 32 vCPUs (AMD EPYC)."]}